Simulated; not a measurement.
{"formula": "Hf3Rh2Ir", "space_group": "P-3m1", "property": "electric field gradients and quadrupole couplings", "method": {"name": "r²SCAN", "program": "dft", "known_error": "These runs use's own PAW data, which differ from the ground state's."}, "notes": ["The gradients are for atoms at rest. Vzz is the tensor's principal value of largest size. A coupling is the size of eQVzz/h, for the isotope's tabulated quadrupole moment Q (Stone, IAEA, INDC(NDS)-0833, 2021). A site's number counts its element's sites in the structure's order.", "Spin–orbit coupling is left out, which can move the gradients at and beside Hf and Ir. In our tests it moved some heavy elements' by next to nothing, and Bi's in Bi₂Se₃ by over half."], "caution": "Some of these results are doubtful; see the notes after them.", "structure": {"cell": {"a": 4.607, "c": 5.646}, "sites": [["Hf", "1a", 0, 0, 0], ["Hf", "2d", "1/3", "2/3", 0.3356], ["Rh", "2d", "1/3", "2/3", 0.8479], ["Ir", "1b", 0, 0, 0.5]], "relaxed_in": "r²SCAN", "starting_structure": "a calculated one from the Alexandria database"}, "values": {"sites": {"Hf1": {"Vzz_1e21_V_per_m2": -2.68, "asymmetry": 0.0, "isotope": "177Hf", "quadrupole_coupling_size_MHz": 218, "highest_NQR_line_MHz": 46.7}, "Hf2": {"Vzz_1e21_V_per_m2": 1.36, "asymmetry": 0.0, "isotope": "177Hf", "quadrupole_coupling_size_MHz": 111, "highest_NQR_line_MHz": 23.8}, "Rh": {"Vzz_1e21_V_per_m2": 0.38, "asymmetry": 0.0}, "Ir": {"Vzz_1e21_V_per_m2": 0.87, "asymmetry": 0.0, "Vzz_axis": "along c (towards a neighbouring Hf)", "isotope": "191Ir", "quadrupole_coupling_size_MHz": 17.1, "highest_NQR_line_MHz": 8.57}}}, "ground_state": {"method": "r²SCAN", "program": "dft", "energy_above_hull_meV_per_atom": 77, "magnetic_order": "none"}, "notes_on_the_results": {"notes": ["By Löwdin's projections in the DFT code, Ir's d orbitals hold 7.97 electrons, and dxy + dx²−y² − (dxz + dyz)/2 − dz² is −0.02, with z along the axis of Vzz. These counts move charge from anions to cations, so they compare only between sites with like neighbours, and to about 0.03 electron. A positive imbalance makes Vzz more positive, but uneven p orbitals, which aren't counted, often outweigh it.", "The gradient at Ir is less sure than the known error says.", "At Hf1, Hf2 and Rh, a coarser mesh of k-points may change the gradient by up to a quarter, or by 0.04 × 10²¹ V/m² where it is small."]}, "run_times": {"this_property": ["r²SCAN single point with electric field gradients (6 atoms, 3,888 k-points): 75 s on 4 vCPUs (Intel Xeon).", "r²SCAN single point with electric field gradients on a coarser k-mesh as a check (6 atoms, 2,112 k-points): 35 s on 4 vCPUs (Intel Xeon).", "r²SCAN single point (6 atoms, 972 k-points): 21 s on 4 vCPUs (AMD EPYC).", "Together these used 8.7 vCPU-minutes."]}}